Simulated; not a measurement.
{"step": "C2H4* → 2 CH2*", "face": "C49-TiSi₂(021)", "about": "Part of a network of reactions for the thermal atomic layer deposition of TiSi2 on itself. The slab was cut from the crystal at rev-vdW-DF2's lattice (a = 3.537, b = 13.585, c = 3.572 Å), and is 8.6 Å thick, with its lowest 56% of atoms held and Si outermost. In rev-vdW-DF2 it had the lowest surface energy, by only 0.1%, of 34 endings of 9 low-index faces that aren't polar, each in its smallest cell, at chemical potentials midway between those of the film's equilibria with its two neighbouring solids. In rev-vdW-DF2's tests of this slab with Cl, CO and an adatom, a finer k-mesh than the energies' moved an energy of adsorption by up to 0.010 eV (0.7%), a wider cell (where the site was the same) by 0.01 eV (0.8%), and more held layers by 0.04 eV (3.3%), where the percentages are of those energies' mean size. By rev-vdW-DF2's static energies this ending would take up more Si even at the film's Si-poor limit, so a lone fragment here binds to a face that would probably be partly covered. The solid TiSi2 of a cycle's reactions is the usual form, against which this one's static energy is -0.015 eV an atom in rev-vdW-DF2. The film is taken to be this form of the crystal, though it may grow in another, or be amorphous.", "method": "Plane-wave PAW DFT in our DFT code. rev-vdW-DF2 made the structures and vibrations, from starts that learned potentials proposed, and r²SCAN+rVV10, optB88-vdW and RPBE are single points on those structures. optB88-vdW is close kin to rev-vdW-DF2, so their agreement shows little, and RPBE has no dispersion, so it binds large fragments too weakly. A star marks what is adsorbed. Each fragment is alone in its cell on a clean face, where a film that grows is crowded and rough. Energies are electronic, with no zero-point energy unless they say so. The slab is Ti30Si60, with its lowest 50 atoms held, in a cell of 1.36 nm² by 25 Å, with a dipole correction. Its k-mesh is 2×2 shifted for structures and 3×3 for energies, which are extrapolated from a Gaussian smearing of 0.2 eV. Each energy had a search for lower electronic states. rev-vdW-DF2's also tested for a magnet, and the other methods have spin only where it found one. Wavenumbers are with the slab held still, so by the reduced mass the stretch of a bond to one of its atoms is too low, by up to about half where that atom is much the lighter. Reactants and products are each at their lowest found, and apart, from runs that aren't among those timed here. Free molecules and solids were relaxed in rev-vdW-DF2 too, in cells and meshes of their own, and each method has one cutoff for them and the slab. Atoms count as bonded within 1.22 times the sum of their covalent radii plus 0.1 Å, and hollows of different stacking aren't told apart.", "search": "The learned potential PET-MAD began 18 scans and 40 guesses with the bonds half made, and refined the lowest, which it also tried at 24 other places. Another learned potential climbed from 32 copies of the lowest tops. DFT tried 1 of the lowest paths, and a lower one may exist. Moves between sites and conformers are taken to be faster than the step. One calculator jumped between all these structures, which is the likely cause of any warning on its trajectory's energy.", "known_errors": ["Against 15 barriers of small molecules on Ru, Rh, Ir and NiAl, derived from measurements (three are those of functionals that match molecular beams, one of them RPBE), the mean absolute error was 0.41 eV (46% of the mean size) in rev-vdW-DF2, 0.50 (55%) in r²SCAN+rVV10, 0.35 (39%) in optB88-vdW and 0.16 (18%) in RPBE. On average rev-vdW-DF2 put the 7 from the gas 0.56 eV (77%) too low, the 5 splittings on the surface 0.29 eV (31%) too low and the 3 recombinations 0.28 eV (22%) too high. In rev-vdW-DF2, 29 differences between them of over 0.2 eV (0.87 on average) were 58% off, and 86% had the right sign. So rev-vdW-DF2 missed our pass mark (0.2 eV and 25%, with differences under 50% off and 85% right in sign). RPBE met it. Trends between faces are barely tested. No measured case had a halogen, a precursor or a large ligand, or was on Mo or a silicide.", "A random 162 steps were searched again on PET-MAD alone, about three times as hard and from another seed. In rev-vdW-DF2 its top was over 0.1 eV lower (about 14% of a typical barrier) in 24, and that much higher in 11. Only 10 of the lower ones were converged saddles that lead to the products, and those were at most 0.5 eV lower.", "As a test of the program alone, VASP made r²SCAN+rVV10 single points on the same structures for 1099 steps of smaller fragments without spin. Its barriers differed from our DFT code's by a mean 0.004 eV (0.6% of their mean size), and by at most 0.03."], "outcome": "The top is a saddle that was converged on DFT's forces, with a negative curvature along its mode. DFT relaxations from its two sides gave the structures before and after it. Those could stop at 0.05 eV/Å, so either may be a shelf and no true minimum.", "top_above_the_reactants_eV": {"rev-vdW-DF2": 0.77, "r²SCAN+rVV10": 0.85, "optB88-vdW": 0.78, "RPBE": 0.96, "range": "0.19 eV, 23% of their mean size (0.08 eV without RPBE)"}, "top_above_the_free_molecule_eV": {"rev-vdW-DF2": -0.41, "r²SCAN+rVV10": -0.56, "optB88-vdW": -0.34, "RPBE": 0.45, "range": "1.01 eV, 230% of their mean size (0.22 eV without RPBE)", "signs": "differ, but only by RPBE's"}, "reaction_energy_eV": {"rev-vdW-DF2": 0.01, "r²SCAN+rVV10": 0.0, "optB88-vdW": -0.05, "RPBE": 0.1, "range": "0.15 eV, of values near zero (0.06 eV without RPBE)", "signs": "differ, but only by RPBE's"}, "rates": {"about": "By transition-state theory, at kT/h over the highest in free energy of the top and the two sides, with no tunnelling, diffusion or count of equivalent paths. Where two fragments meet, a constant is per site, and is to be multiplied by both coverages. The adsorbate's atoms vibrate harmonically on a rigid slab, with imaginary modes and those under 50 cm⁻¹ raised to that, which understates the entropy of what is loosely bound.", "°C": [200, 300, 400], "forward": {"rev-vdW-DF2_zero_point_change_to_the_top_eV": -0.1, "rev-vdW-DF2_prefactor_over_the_top_at_300_°C_per_s": "4.4e+12", "log10_rate_constant_per_s": {"rev-vdW-DF2": [5.4, 6.7, 7.7], "r²SCAN+rVV10": [4.6, 6.0, 7.1], "optB88-vdW": [5.3, 6.6, 7.6], "RPBE": [3.3, 5.0, 6.2], "range": [2.1, 1.7, 1.5], "range_without_RPBE": [0.8, 0.7, 0.6]}}, "backward": {"rev-vdW-DF2_zero_point_change_to_the_top_eV": 0.01, "rev-vdW-DF2_prefactor_over_the_top_at_300_°C_per_s": "4.2e+12", "log10_rate_constant_per_s": {"rev-vdW-DF2": [4.3, 5.8, 6.8], "r²SCAN+rVV10": [3.4, 5.0, 6.2], "optB88-vdW": [3.7, 5.2, 6.3], "RPBE": [3.3, 4.9, 6.0], "range": [1.0, 0.9, 0.8], "range_without_RPBE": [0.9, 0.8, 0.6]}}, "from_the_gas": {"about": "Of an ideal gas that is trapped at every collision, and then either leaves or takes this step, on 15 sites a nm².", "collisions_per_site_and_s_at_10_Pa": [15000.0, 14000.0, 13000.0], "log10_chance_per_collision": {"rev-vdW-DF2": [-0.1, -0.4, -0.7], "r²SCAN+rVV10": [0.0, 0.0, -0.1], "optB88-vdW": [-0.4, -0.8, -1.2], "RPBE": [-8.5, -7.7, -7.1], "range": [8.5, 7.7, 7.0], "range_without_RPBE": [0.4, 0.8, 1.1]}}}, "in_rev-vdW-DF2": {"apart": {"C2H4*": "C to 1 Si (×2)", "CH2*": "C to 1 Si and 1 Ti"}, "along_the_path": {"before": {"eV_against_the_top_on_the_structures_mesh": -0.46, "parting_C1–C4_Å": 1.58, "bonded": "C to 1 Si and 1 Ti (×2)"}, "top": {"eV_against_the_top_on_the_structures_mesh": 0.0, "parting_C1–C4_Å": 2.15, "bonded": "C to 1 Si and 1 Ti (×2)"}, "after": {"eV_against_the_top_on_the_structures_mesh": -0.17, "parting_C1–C4_Å": 2.91, "bonded": "C to 1 Si and 2 Ti; C to 1 Si and 1 Ti"}}, "at_the_top": {"bonds_to_the_slab_Å": {"C1–Si(s)": [1.89], "C1–Ti(s)": [2.33], "C4–Si(s)": [1.86], "C4–Ti(s)": [2.4]}, "own_bonds_Å": {"C1–H2": 1.13, "C1–H3": 1.1, "C4–H5": 1.09, "C4–H6": 1.1}, "bader_charge_e": -1.69, "bader_charges_e": {"C1": -0.95, "H2": -0.01, "H3": 0.07, "C4": -0.9, "H5": 0.05, "H6": 0.05}, "work_function_eV": {"clean": 4.95, "with_it": 4.58}, "d_band_centre_of_the_bonded_atoms_when_clean_eV": 1.01, "largest_move_of_a_slab_atom_Å": 0.29, "wavenumbers_cm-1": "266i 178 232 300 427 538 587 612 810 894 949 971 1309 1390 2636 2986 2994 3061", "structure_Å": "C1 0.00 0.00 0.81; H2 -1.12 0.07 0.83; H3 0.29 0.01 1.87; C4 -0.09 -2.15 0.95; H5 -0.87 -1.91 1.67; H6 0.84 -2.45 1.45; Ti(s) 0.94 -1.15 -0.98; Si(s) 1.01 1.40 0.02; Si(s) -0.77 -3.22 -0.41"}}, "notes": ["No barrier was sought between the gas and its adsorbed state."], "run_times": ["a search for a fragment's poses with the learned potential PET-MAD (96 atoms): 255 s on 16 vCPUs (Intel Xeon).", "a search for a step's saddles with the learned potential PET-MAD (96 atoms): 928 s on 16 vCPUs (AMD EPYC).", "rev-vdW-DF2 search for a saddle and its ends in our DFT code, with the learned potential PET-MAD choosing the steps (96 atoms): 769 s on 16 vCPUs (Intel Xeon).", "rev-vdW-DF2 relaxation of a slab in our DFT code (90 atoms): 52 s on 16 vCPUs (Intel Xeon).", "rev-vdW-DF2 single point on a slab in our DFT code, with a search for lower electronic states, 3 runs (90 to 96 atoms): 31 to 306 s each on 16 vCPUs (AMD EPYC, Intel Xeon).", "r²SCAN+rVV10 single point on a slab in our DFT code, with a search for lower electronic states, 2 runs (90 to 96 atoms): 119 to 134 s each on 16 vCPUs (AMD EPYC).", "optB88-vdW single point on a slab in our DFT code, with a search for lower electronic states, 2 runs (90 to 96 atoms): 33 to 122 s each on 16 vCPUs (AMD EPYC, Intel Xeon).", "RPBE single point on a slab in our DFT code, with a search for lower electronic states, 2 runs (90 to 96 atoms): 44 s each on 16 vCPUs (AMD EPYC).", "searches for saddles and their ends with a learned potential, and not DFT (96 atoms): 21 s on one shared H100.", "rev-vdW-DF2 force constants of an adsorbate by finite differences in our DFT code (96 atoms): 1,202 s on 16 vCPUs (Intel Xeon)."]}